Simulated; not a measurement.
{"formula": "Tl2CdSnSe4", "space_group": "I-42m", "property": "relaxed structure and ground state", "method": {"name": "PBE", "program": "dft", "in_general": "The crystal is relaxed with density functional theory in a plane-wave PAW code, using PBE, a GGA functional, with spin. DFT starts from a learned potential's guess (PET-MAD or PET-OMat) where that lies near the starting structure, and from the starting structure too where the guess goes far. A few collinear magnetic orders are tried wherever a moment survives, and the relaxation keeps the starting symmetry unless such an order lowers it. All this is at 0 K, for perfectly ordered crystals, without zero-point energy, spin–orbit coupling, a Hubbard U or long-range dispersion forces.", "caveats": ["Spin–orbit coupling, which is left out, may narrow or close this gap. In our tests on 202 insulators with thallium, pooled over methods from PBE and r²SCAN to hybrids and G₀W₀, it took 0.15 eV off the gap in the median, and up to 1.0."]}, "values": {"volume_Å3_per_atom": 29.83, "density_g_per_cm3": 6.65, "formation_energy_eV_per_atom": -0.46, "band_gap_eV": 0.76, "least_direct_gap_eV": 0.76, "magnetic_order": "none"}, "structure": {"cell": {"a": 8.261, "c": 6.994}, "sites": [["Tl", "4c", 0, 0.5, 0], ["Cd", "2a", 0, 0, 0], ["Sn", "2b", 0, 0, 0.5], ["Se", "8i", 0.1708, 0.1708, 0.2658]], "relaxed_in": "PBE", "starting_structure": "a calculated one, made by putting other elements into a structure from the Materials Project or the Crystallography Open Database and relaxing it with the learned potential PET-OMat", "before_relaxation": {"space_group": "I-42m", "cell": {"a": 8.253, "c": 7.038}, "sites": [["Tl", "4c", 0, 0.5, 0], ["Cd", "2a", 0, 0, 0], ["Sn", "2b", 0, 0, 0.5], ["Se", "8i", 0.1704, 0.1704, 0.2661]]}}, "notes_on_the_results": {"notes": ["Relaxed Tl₂CdSnSe₄: space group I-42m, 8 atoms in the primitive cell, 29.83 Å³ per atom, 6.65 g/cm³", "Neighbours: Tl has 8 Se (4 at 3.47 and 4 at 3.58 Å) and 2 Tl at 3.50 Å. Cd has 4 Se at 2.73 Å [CdSe₄ tetrahedron, angles 94 to 118°]. Sn has 4 Se at 2.58 Å [SnSe₄ tetrahedron, angles 101 to 114°]. Se has 1 Sn at 2.58 Å, 1 Cd at 2.73 Å (Sn–Se–Cd 82°) and 4 Tl (2 at 3.47 and 2 at 3.58 Å). The shortest Cd–Sn distance is 3.50 Å.", "Formation energy: −0.460 eV per atom, from hcp Tl (space group P6_3/mmc), hcp Cd (space group P6_3/mmc), grey Sn (space group Fd-3m) and trigonal Se (space group P3_121).", "Magnetism: no moments survive from a start with parallel spins.", "Band gap (PBE): 0.76 eV, direct, at the zone-boundary point k = (1, 0, 0). Spin–orbit coupling, which is left out, may narrow or close this gap. In our tests on 202 insulators with thallium, pooled over methods from PBE and r²SCAN to hybrids and G₀W₀, it took 0.15 eV off the gap in the median, and up to 1.0. Here k is in the reciprocal axes of the conventional cell."]}, "run_times": {"this_calculation": ["The learned potential PET-MAD, first guess at the structure, which DFT may not use (8 atoms): 13 s on 4 vCPUs (AMD EPYC).", "PBE single point (8 atoms, 45 k-points, spin-polarised): 13 s on 4 vCPUs (AMD EPYC).", "PBE relaxation, 2 runs (8 atoms): 12 s (192 k-points, 2 steps) and 14 s (5×5×5 k-mesh, 6 steps) on 4 vCPUs (AMD EPYC).", "PBE single point with band energies, 2 runs (8 atoms, 5×5×5 k-mesh): 20 s (bands at 59 k-points) and 20 s (bands at 3 k-points) on 4 vCPUs.", "Together these used 6.1 vCPU-minutes."]}}